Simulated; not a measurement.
{"formula": "CaMg2Cl6·12H2O", "space_group": "R-3", "property": "relaxed structure and formation energy", "method": {"name": "r²SCAN+rVV10", "program": "dft", "known_error": "On molecular and organic crystals with hydrogen in our tests, none with a Hubbard U, it put 14 formation energies 0.1 eV per atom below their measured enthalpies, and made volumes 5% too small, on average. Its competing phases and elements may have used any of our builds. Put on one zero, their energies agreed within 0.13 meV per atom in nine of ten, but about one magnetic run in fifty ended in another state."}, "notes": ["The hull is built from a list of measured and predicted phases of these elements, in the same method. Most of those were relaxed by a learned potential and then loosely by DFT, which in a few left the potential's cell as it was.", "The formation energy leaves out zero-point energy, which matters with so much hydrogen.", "The cohesive energy is relative to free atoms, and not to free molecules.", "A label such as O1 counts that element's sites, in the structure's order.", "Our list of phases has no other structure of this formula, so none was compared.", "In a crystal of molecules, the gap in r²SCAN+rVV10 was typically 35 to 45% narrower than by G₀W₀ in our tests."], "structure": {"cell": {"a": 9.974, "c": 17.177}, "sites": [["Ca", "3a", 0, 0, 0], ["Mg", "6c", 0, 0, 0.324], ["O", "18f", 0.0659, 0.1937, 0.3902], ["O", "18f", 0.0747, 0.1915, 0.7457], ["H", "18f", 0.0033, 0.7785, 0.5843], ["H", "18f", 0.0326, 0.1843, 0.7979], ["H", "18f", 0.0482, 0.5574, 0.4111], ["H", "18f", 0.0902, 0.8297, 0.4084], ["Cl", "18f", 0.0735, 0.8232, 0.0939]], "relaxed_in": "r²SCAN+rVV10", "before_relaxation": {"source": "a measured one from the Crystallography Open Database", "space_group": "R-3", "cell": {"a": 10.136, "c": 17.318}, "sites": [["Ca", "3a", 0, 0, 0], ["Mg", "6c", 0, 0, 0.3243], ["O", "18f", 0.0628, 0.1897, 0.392], ["O", "18f", 0.07, 0.1882, 0.7452], ["H", "18f", 0.02, 0.8, 0.584], ["H", "18f", 0.04, 0.18, 0.794], ["H", "18f", 0.0633, 0.5767, 0.4037], ["H", "18f", 0.07, 0.84, 0.417], ["Cl", "18f", 0.0688, 0.822, 0.0926]]}}, "values": {"formation_energy_eV_per_atom": -1.38, "energy_above_hull_meV_per_atom": 5, "cohesive_energy_eV_per_atom": 3.69, "band_gap_eV": 5.88, "gap_is_direct": true, "least_direct_gap_eV": 5.88, "density_g_per_cm3": 1.74, "volume_Å3_per_atom": 10.96, "magnetic_order": "none", "dimensions_of_bonding": 0, "is_polar": false, "nearest_neighbours_Å": {"O–H": 0.97, "Mg–O": 2.05, "H–Cl": 2.12, "Ca–Cl": 2.75}, "neighbours": {"Ca": "6 Cl at 2.75 Å [CaCl₆ octahedron]", "Mg": "6 O at 2.05 Å [MgO₆ octahedron]", "O1 and O2": "2 H at 0.97 to 0.98 Å (107 to 109° apart) and 1 Mg at 2.05 Å", "H1 and H4": "1 O at 0.97 Å, facing 1 Cl at 2.31 to 2.48 Å (O–H···Cl 140 to 144°)", "H2 and H3": "1 O at 0.97 to 0.98 Å, facing 1 Cl at 2.12 to 2.20 Å (O–H···Cl 171 to 174°)", "Cl": "1 H at 2.12 Å (bonded to another atom) and 1 Ca at 2.75 Å"}, "lowest_mixture_of_other_formulas": [{"formula": "MgCl2·4H2O", "space_group": "Pbcn", "share_of_atoms": 0.667, "formation_energy_eV_per_atom": -1.354, "structure_is_from": "the Materials Project"}, {"formula": "CaCl2·4H2O", "space_group": "P-1", "share_of_atoms": 0.333, "formation_energy_eV_per_atom": -1.446, "structure_is_from": "the Materials Project"}], "energy_above_that_mixture_meV_per_atom": 5}, "measured": ["Measured at an unlisted temperature: a = 10.136 Å and c = 17.318 Å (Clark et al., Acta Crystallographica B, 1980; COD 9007642). The relaxed volume is 4.0% smaller. In the measured cell, the relaxed fractional coordinates put every atom but H within 0.05 Å of its measured place, and every H within 0.31 Å. A measured place of H is often rough, above all where it was found with X-rays, which hardly see H and put it too near the atom that it is bonded to.", "Measured: density 1.67 g/cm³ (tachyhydrite).", "Measured: density 1.667 g/cm³ (tachyhydrite, specific gravity).", "Measured: density 1.68 g/cm³ (tachydrite).", "Measured: volume 11.38 Å³/atom (diffraction).", "Measured: volume 11.41 Å³/atom (diffraction)."], "notes_on_the_results": {"notes": ["DFT reaches this structure both by itself and after a learned potential has taken the relaxation's first steps. No distortion of lower symmetry was looked for, except any that an order of spins or orbitals brings, so the crystal may be unstable against one.", "The strongest bonds, judged by their lengths, form separate MgO₆H₁₂ and CaCl₆ groups, and the shortest contact between those is H–Cl at 2.12 Å. Between atoms other than H it is O–Cl at 3.10 Å.", "The formation energy is relative to fcc Ca, hcp Mg, O₂ molecules, H₂ molecules and Cl₂ molecules.", "The relaxed crystal is itself among the listed phases, one from the Materials Project, and the Materials Project or the COD lists a sample in its space group.", "No moments survive from a start with parallel spins.", "The band gap is direct, at Γ."]}, "run_times": {"relaxation_and_ground_state": ["The learned potential PET-MAD, first guess at the structure, which DFT may not use (45 atoms): 22 s on 4 vCPUs (AMD EPYC).", "r²SCAN+rVV10 single point, 2 runs (45 atoms, 3×3×3 k-mesh, spin-polarised): 9 to 10 s each on 16 vCPUs (AMD EPYC).", "r²SCAN+rVV10 relaxation, 5 runs (45 atoms): from 8 s (80 k-points, 2 steps) to 21 s (3×3×3 k-mesh, 12 steps) on 16 vCPUs (AMD EPYC), summing to 66 s.", "r²SCAN+rVV10 single point with band energies, 2 runs (45 atoms, 3×3×3 k-mesh): 8 s (bands at 18 k-points) and 16 s (bands at 43 k-points) on 16 vCPUs (AMD EPYC).", "Together these used 31 vCPU-minutes."]}}